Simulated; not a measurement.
{"formula": "Ba3P2Se8", "space_group": "P2_1/c", "property": "doping limits", "method": {"name": "r²SCAN+rVV10 supercells of the charged native defects, at one k-point, corrected for their size, and set against HSE06's band edges", "program": "VASP 6.6.1, with our DFT code for the band edges and the permittivity, and pydefect 0.10.1 for the correction", "known_error": "Where two crystals' limits differed by 0.75 eV or more, the one with the lower value had reached the higher measured carrier density in 26 of 26 p-type pairs, mostly against three oxides, and 36 of 47 n-type ones, and in wide gaps the limits can be too hopeful by 0.7 eV or more."}, "notes": ["A limit is the Fermi level at which the first of these native defects costs nothing, and says nothing of whether a dopant dissolves or is shallow.", "The remaining notes are on the crystal's structure and ground state.", "The gap in r²SCAN+rVV10 is typically 20 to 30% too narrow, by our tests."], "caution": "The crystal's structure or ground state is in some doubt; see the notes after the results.", "values": {"host_band_gap_eV": 2.04, "p_type_limit_above_valence_band_eV": -0.12, "n_type_limit_below_conduction_band_eV": 0.4, "growth_for_these_limits": "the only one that competing phases leave"}, "structure": {"cell": {"a": 18.019, "b": 6.888, "c": 12.241, "beta": 89.69}, "sites": [["Ba", "4e", 0.0783, 0.0083, 0.1478], ["Ba", "4e", 0.2545, 0.0682, 0.4719], ["Ba", "4e", 0.4231, 0.516, 0.3271], ["P", "4e", 0.1389, 0.5459, 0.3326], ["P", "4e", 0.3619, 0.0206, 0.1673], ["Se", "4e", 0.0695, 0.716, 0.8975], ["Se", "4e", 0.0908, 0.2309, 0.8927], ["Se", "4e", 0.1248, 0.5472, 0.1537], ["Se", "4e", 0.2486, 0.5856, 0.409], ["Se", "4e", 0.2513, 0.1429, 0.2005], ["Se", "4e", 0.3781, 0.7345, 0.0913], ["Se", "4e", 0.4199, 0.0098, 0.326], ["Se", "4e", 0.421, 0.2345, 0.0646]], "relaxed_in": "r²SCAN+rVV10", "starting_structure": "a calculated one from the Materials Project"}, "ground_state": {"method": "r²SCAN+rVV10", "program": "our DFT code", "energy_above_hull_meV_per_atom": 7, "magnetic_order": "none"}, "notes_on_the_results": {"notes": ["The limits are from vacancies of Ba, P and Se; the vacancy of a whole PSe₄ ion; interstitial Ba, P and Se; the antisites Se on Ba, Se on P, Ba on Se and P on Se. Of the sites of Se, only three were calculated. Net charges are in brackets, with any spin. With its electrons paired, each is taken at its usual charges, or, if it has none, at growing charges of both signs, up to one that is too great for it, and beyond 4 only as far as its ions' full charges lead. Unpaired electrons are tried where one of those states has a level for them. A listed state needn't be the defect's stable one anywhere in the gap, and at a high charge may include carriers that the host traps beside it. No molecular ion was calculated as an interstitial. The supercell has 104 atoms, and its images lie 13.8 Å apart. There, at one mean-value k-point, away from Γ, VASP relaxed 88 defect structures with PBEsol, and then, with r²SCAN+rVV10, each defect's best at each charge that it held. A relaxation stops, often at its first step in the second functional, once it is predicted to gain under 4 meV more in the first or 8 meV in the second, and that gain is counted. One that runs out of steps may have up to 50 meV left. The size correction (after Kumagai and Oba) uses a static permittivity of 11.2 to 13.6 by axis.", "Aligned by the mean electrostatic potential, HSE06's valence-band top lies 0.31 eV below r²SCAN+rVV10's, and its conduction-band bottom 0.25 eV above r²SCAN+rVV10's, whose gap is 1.48 eV with the supercell's settings. The chemical potentials are bounded by the crystal's competing phases, calculated in our DFT code with r²SCAN+rVV10 at 0 K. Any lower form of its own formula is ignored. These energies put the crystal 7 meV per atom above its competing phases of other formulas, which is within the functional's error, so it is taken as level with them, which narrows the chemical potentials' range or fixes them.", "p-type limit: −0.12 eV, counted from the valence-band top into the gap, and so inside the band. Only with the Fermi level there would the Se vacancy (2+) cost nothing. By HSE06's edges that is too near the edge to tell whether p-type doping is hindered. This is with chemical potentials, counted from the elements at 0 K, of −4.65 eV for Ba, −1.01 eV for P and −0.14 eV for Se, in equilibrium with solid BaSe from the Materials Project, solid BaSe₃ from the Materials Project and solid Ba₂P₂Se₆ from the Materials Project.", "In that growth, with the Fermi level at the valence-band top, the formation energies, in the order in which the donors would pin it, are 0.24 eV for the Se vacancy (2+), 0.22 eV for Se on P (+), 0.88 eV for the PSe₄ vacancy (3+), 1.57 eV for Ba on Se (4+), 1.40 eV for Ba on Se (3+, spin 1/2), 1.47 eV for interstitial P (3+), 1.09 eV for Ba on Se (2+), 1.22 eV for interstitial Ba (2+), 1.67 eV for interstitial P (2+, spin 1/2), 1.95 eV for Se on Ba (2+), 2.03 eV for Se on Ba (+, spin 1/2) and 2.60 eV for interstitial Ba (+, spin 1/2). Where a defect costs more at a greater charge, by these energies it never takes that charge with the Fermi level in the gap. Around the Se vacancy (2+), one P atom nearby moves 1.1 Å away from the site, and then has 4 Se at 2.16 to 2.58 Å.", "n-type limit: 0.40 eV, counted from the conduction-band bottom into the gap. With the Fermi level there, the Ba vacancy (2−) costs nothing. This is in the same growth.", "In that growth, with the Fermi level at the conduction-band bottom, the formation energies, in the order in which the acceptors would pin it, are −0.80 eV for the Ba vacancy (2−), −0.07 eV for Se on Ba (2−), 0.12 eV for interstitial Se (2−), 0.24 eV for interstitial Se (3−, spin 1/2), 0.69 eV for the P vacancy (4−, spin 1/2), 0.98 eV for the P vacancy (5−), 1.47 eV for Se on Ba (4−), 1.28 eV for Se on Ba (3−, spin 1/2), 1.03 eV for the Ba vacancy (−, spin 1/2), 1.09 eV for interstitial Se (−, spin 1/2), 1.17 eV for Se on Ba (−, spin 1/2) and 1.67 eV for P on Se (−). Where a defect costs more at a greater charge, by these energies it never takes that charge with the Fermi level in the gap. For Ba on Se (2−) and Ba on Se (4−) there is only a rough estimate from PBEsol, by which each would pin the Fermi level later. Around the Ba vacancy (2−), its 9 nearest Se (at first 3.33 to 3.75 Å away) move by up to 0.2 Å outwards and 0.2 Å inwards, and its nearest P (at first 3.88 Å away) moves by under 0.05 Å on average.", "The Se vacancy (+), interstitial P (5+), interstitial P (4+), Se on Ba (4+) and Se on Ba (3+) are left out, since each doesn't hold that charge here, and takes electrons from the valence band or from distant atoms. The Se vacancy (2−) and the Se vacancy (−) are left out, since each doesn't hold that charge here, and gives electrons to the conduction band or to distant atoms. Whether a defect holds a charge was tested only in PBEsol or r²SCAN, so a state that is left out might be held with the Fermi level between r²SCAN's band edge and HSE06's. The p-type limit lies beyond r²SCAN's own band edge, so such a state could pin the Fermi level sooner. A hole or an electron in a wide orbital that is made of a band's own states is taken to move with that band's edge from r²SCAN to HSE06. The formation energies above include that change, which is 0.31 eV for the Ba vacancy (−, spin 1/2) and 0.25 eV for interstitial Se (−, spin 1/2).", "The remaining notes are on the crystal's structure and ground state.", "Learned potentials relaxed some other structures of this formula and put them higher, and DFT didn't calculate them, so one may still be lower."]}, "run_times": {"this_property": ["Our DFT code, r²SCAN single point, 2 runs (52 atoms): 12 s (8 k-points) and 31 s (30 k-points) on 16 vCPUs (AMD EPYC).", "Our DFT code, r²SCAN single point with band energies, 3 runs (52 atoms): from 19 s (8 k-points, bands at 5 k-points) to 51 s (8 k-points, bands at 32 k-points) on 16 vCPUs (AMD EPYC), summing to 1.7 min.", "Our DFT code, HSE06 single point (52 atoms, 4 k-points): 7.3 min on 32 vCPUs (AMD EPYC).", "Our DFT code, r²SCAN DFPT Γ-point phonons, permittivity and Born charges with their ground state (52 atoms, 12 k-points, further k-points of its own for the field's response): 15 min on 16 vCPUs (AMD EPYC).", "pydefect, finite-size charge corrections, 112 runs: 2 to 4 s each on 4 vCPUs, summing to 4.1 min.", "Its runs, timed or not, include those on the perfect crystal, and any on an element, but not those behind its hull of competing phases."]}}